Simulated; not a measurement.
{"formula": "Ra4AsI5", "space_group": "Immm", "property": "electric field gradients and quadrupole couplings", "method": {"name": "r²SCAN+rVV10", "program": "dft", "known_error": "In our tests on 74 crystals, 83 quadrupole couplings of various elements lay typically 10% from the measured ones, and within 25% four times in five, though small ones can be far off."}, "notes": ["The gradients are for atoms at rest. Vzz is the tensor's principal value of largest size. A coupling is the size of eQVzz/h, for the isotope's tabulated quadrupole moment Q (Stone, IAEA, INDC(NDS)-0833, 2021). A site's number counts its element's sites in the structure's order.", "Spin–orbit coupling is left out, which can move the gradients at and beside I. In our tests it moved some heavy elements' by next to nothing, and Bi's in Bi₂Se₃ by over half.", "We haven't compared a gradient at Ra1 and Ra2 with measurement, so the known error doesn't cover it.", "The remaining notes are on the crystal's structure and ground state.", "Nearly all the compounds of Ra from which the hull is built are copies of like elements' compounds, so a missing competing phase is likelier than usual.", "The gap of a halide in r²SCAN+rVV10 is typically 25 to 35% too narrow, by our tests."], "caution": "Some of these results are doubtful; see the notes after them.", "structure": {"cell": {"a": 5.172, "b": 9.42, "c": 20.255}, "sites": [["Ra", "4g", 0, 0.2664, 0], ["Ra", "4i", 0, 0, 0.3274], ["As", "2c", 0.5, 0.5, 0], ["I", "2b", 0, 0.5, 0.5], ["I", "8l", 0, 0.2347, 0.1724]], "relaxed_in": "r²SCAN+rVV10", "starting_structure": "a guess, made by putting other elements into another crystal's structure, with its cell estimated from like compounds, by learned potentials and a fit to DFT's volumes"}, "values": {"sites": {"Ra1": {"Vzz_1e21_V_per_m2": -12.5, "asymmetry": 0.26}, "Ra2": {"Vzz_1e21_V_per_m2": 3.2, "asymmetry": 0.13}, "As": {"Vzz_1e21_V_per_m2": 4.94, "asymmetry": 0.77, "isotope": "75As", "quadrupole_coupling_size_MHz": 37.2, "highest_NQR_line_MHz": 20.3}, "I1": {"Vzz_1e21_V_per_m2": 9.08, "asymmetry": 0.91, "Vzz_axis": "along a", "isotope": "127I", "quadrupole_coupling_size_MHz": 151, "highest_NQR_line_MHz": 40.6}, "I2": {"Vzz_1e21_V_per_m2": 7.5, "asymmetry": 0.34, "Vzz_axis": "at 57° to its shortest bond (to Ra)", "isotope": "127I", "quadrupole_coupling_size_MHz": 125, "highest_NQR_line_MHz": 36.7}}}, "ground_state": {"method": "r²SCAN+rVV10", "program": "dft", "energy_above_hull_meV_per_atom": 68, "magnetic_order": "none"}, "notes_on_the_results": {"notes": ["By Löwdin's projections, I1's p orbital along the axis of Vzz holds 1.74 electrons, and the two across it 1.80 each on average; I2's p orbital along the axis of Vzz holds 1.76 electrons, and the two across it 1.79 each on average. These counts move charge from anions to cations, so they compare only between sites with like neighbours, and to about 0.03 electron. In our tests an imbalance of under 0.2 electron followed the gradient poorly.", "Where the asymmetry is near 1, Vzz's sign and axis say little.", "The remaining notes are on the crystal's structure and ground state.", "The crystal's relaxation moved far from the starting structure.", "The crystal's relaxation began in space group C2/m with 10 atoms in the primitive cell, and ended within 0.03 Å of the higher symmetry of space group Immm."]}, "run_times": {"this_property": ["r²SCAN+rVV10 single point with electric field gradients (10 atoms, 80 k-points): 38 s on 16 vCPUs (Intel Xeon).", "r²SCAN+rVV10 single point (10 atoms, 80 k-points): 45 s on 16 vCPUs (Intel Xeon).", "Together these used 22 vCPU-minutes."]}}